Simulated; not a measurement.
{"formula": "MgIr2Zn", "space_group": "C2/m", "property": "Bader charges", "method": {"name": "r²SCAN, with Bader's analysis of the density", "program": "our DFT code", "known_error": "In our tests on over 100 crystals, our DFT code's and VASP's mean charges of an element differed by 0.01 e in the median, and by about 0.3 e at most, in perchlorates, where our DFT code's match a calculation with all the electrons."}, "notes": ["A Bader charge is not an oxidation state: in a salt it's usually smaller, and in an alloy it also counts how the atoms share the space.", "Our own script averages the atoms' charges, and gives any maximum of the density on a bond between two like atoms of a non-metal or metalloid to those atoms.", "Electrons between the atoms, as in an electride, count as an atom's unless the density has a maximum there.", "The values leave out spin–orbit coupling."], "structure": {"cell": {"a": 8.621, "b": 2.814, "c": 4.862, "beta": 101.18}, "sites": [["Mg", "2a", 0, 0, 0], ["Ir", "4i", 0.2459, 0, 0.736], ["Zn", "2d", 0, 0.5, 0.5]], "relaxed_in": "r²SCAN", "starting_structure": "a calculated one from the Alexandria database"}, "values": {"mean_charges_e": {"Mg": 1.6, "Ir": -0.95, "Zn": 0.31}, "mean_basin_volumes_Å3": {"Mg": 5.1, "Ir": 20.2, "Zn": 12.3}}, "ground_state": {"method": "r²SCAN", "program": "our DFT code", "energy_above_hull_meV_per_atom": 92, "magnetic_order": "none"}, "run_times": {"this_property": ["Our DFT code, r²SCAN single point with Bader charges (4 atoms, 3,960 k-points): 15 s on 16 vCPUs (AMD EPYC)."]}}